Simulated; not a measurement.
{"formula": "Ca10V3O12(PO4)3F2", "space_group": "P-6", "property": "spin–orbit splittings at the band edges", "method": {"name": "r²SCAN with spin–orbit coupling", "program": "dft", "known_error": "In our tests on 11 semiconductors with no atom heavier than tellurium, r²SCAN's split-off energies were typically 5% under the measured ones (in Carrier and Wei, arXiv:cond-mat/0403409), while its gaps are usually too narrow, and its spin splittings have had only one test against measurement (Sakano et al., arXiv:1205.3005)."}, "notes": ["The bands, and so the gap, were made self-consistent with spin–orbit coupling, with no atom moved.", "Coordinates of k are in the reciprocal axes of the conventional cell.", "The remaining notes are on the crystal's structure and ground state.", "In our tests on thirteen oxides of pentavalent V, the gap in r²SCAN was from 13% narrower than the measured one to 30% wider, and more often wider."], "values": {"r²SCAN_gap_without_the_coupling_eV": 4.21, "r²SCAN_gap_with_the_coupling_eV": 4.21, "valence_top_at": "near k = (0.17, 0.17, 0)", "conduction_bottom_at": "near k = (0, 0, 0.33)", "valence_spin_splitting_meV": 0, "conduction_spin_splitting_meV": 0}, "structure": {"cell": {"a": 9.568, "c": 6.893}, "sites": [["Ca", "2g", 0, 0, 0.2507], ["Ca", "2h", "1/3", "2/3", 0.255], ["Ca", "3j", 0.4183, 0.0902, 0], ["Ca", "3k", 0.4203, 0.3217, 0.5], ["V", "3j", 0.0618, 0.6993, 0], ["P", "3k", 0.043, 0.3036, 0.5], ["O", "3j", 0.1826, 0.1577, 0], ["O", "3j", 0.1955, 0.4649, 0], ["O", "3k", 0.0731, 0.8657, 0.5], ["O", "3k", 0.1633, 0.4853, 0.5], ["O", "6l", -0.0023, 0.5746, 0.1947], ["O", "6l", 0.3185, 0.0682, 0.3204], ["F", "1e", "2/3", "1/3", 0], ["F", "1f", "2/3", "1/3", 0.5]], "relaxed_in": "r²SCAN", "starting_structure": "a calculated one from the Materials Project"}, "ground_state": {"method": "r²SCAN", "program": "dft", "energy_above_hull_meV_per_atom": 4, "magnetic_order": "none"}, "notes_on_the_results": {"notes": ["Without the coupling, neither edge is a threefold level that lies clear of the other bands, so no split-off energy is given.", "Spins at the valence edge: the band's two branches lie within 1 meV of each other. The edge is a valley away from the k-points at which time reversal makes them meet, so it has no linear coefficient.", "Spins at the conduction edge: the band's two branches lie within 1 meV of each other. The edge lies 0.152 Å⁻¹ from A, where time reversal makes them meet, and 5.3 meV lower than the band there. That is more than the splitting, so the edge has been moved by something else, and no linear coefficient describes it."]}, "run_times": {"this_property": ["r²SCAN+SOC single point with band energies (42 atoms, 36 k-points, with a search for the band edges over many further k-points): 2.7 min on 16 vCPUs (AMD EPYC)."]}}